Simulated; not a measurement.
{"formula": "Sr(SCN)2", "space_group": "C2/c", "property": "point defect", "of": {"defect": "N on S's site"}, "method": {"name": "HSE06 supercell at one k-point, with the atoms held where r²SCAN left them after a search in PBEsol, and corrected for its size", "program": "VASP 6.6.1, with our DFT code for the band gap and the permittivities, and pydefect 0.10.1 for the correction"}, "notes": ["Charges from +1 to −1 were calculated, in a supercell of 56 atoms whose images lie 10.5 Å apart. There, at one mean-value k-point, away from Γ, VASP relaxed ten defect structures with PBEsol, and then, with r²SCAN, the best at each charge that the defect held. A relaxation stops, often at its first step in the second functional, once it is predicted to gain under 4 meV more in the first or 8 meV in the second, and that gain is counted. One that runs out of steps may have up to 50 meV left. The size correction (after Kumagai and Oba) uses a static permittivity of 5.4 to 6.9 by axis.", "Only the nearest neighbours are listed, so longer bonds may be left out.", "The remaining notes are on the crystal's structure and ground state.", "The gap in r²SCAN is typically 20 to 30% too narrow, by our tests."], "caution": "Some of these results are doubtful; see the notes after them.", "structure": {"cell": {"a": 10.012, "b": 6.613, "c": 8.127, "beta": 90.42}, "sites": [["Sr", "4e", 0, 0.095, 0.25], ["C", "8f", 0.1182, 0.3594, 0.8957], ["N", "8f", 0.0592, 0.2187, 0.9467], ["S", "8f", 0.2012, 0.4502, 0.3228]], "relaxed_in": "r²SCAN", "starting_structure": "a measured one from the Crystallography Open Database"}, "values": {"host_band_gap_eV": 5.01, "stable_charges": [1, 0, -1], "transition_levels": [{"charges": "+1/0", "above_valence_band_eV": 0.93, "below_conduction_band_eV": 4.08}, {"charges": "0/-1", "above_valence_band_eV": 1.73, "below_conduction_band_eV": 3.27}]}, "ground_state": {"method": "r²SCAN", "program": "our DFT code", "energy_above_hull_meV_per_atom": 144, "magnetic_order": "none"}, "notes_on_the_results": {"notes": ["VASP then ran HSE06 on three of the defect's structures and on the perfect cell, with the atoms held. Those are the states that were stable in r²SCAN or might become so, and the hybrid hasn't tested any other charge. The valence-band top is the perfect cell's highest level, moved by r²SCAN's step from its k-point to the true top, and the gap of 5.0 eV is HSE06's by our DFT code.", "As the Fermi level rises through the gap, the defect's charge goes from +1 to 0, then −1. (+1/0) lies 0.93 eV above the valence-band top and 4.08 eV below the conduction-band bottom. (0/−1) lies 1.73 eV above the valence-band top and 3.27 eV below the conduction-band bottom.", "Counting from the valence-band top, the study from r²SCAN's energies, in the same gap, has (+1/0) at 0.66 eV; (0/−1) at 1.70 eV.", "At a charge of −1, it has 1 C at 1.24 Å, where S had 1 C at 1.62 Å, and lies 0.3 Å off the site. At a charge of 0, with one unpaired electron and 82% of the atoms' spin on two N, it has 1 C at 1.22 Å, where S had 1 C at 1.62 Å, and lies 0.8 Å off the site. At a charge of +1, it has 1 C at 1.18 Å, where S had 1 C at 1.62 Å, and lies 0.6 Å off the site, and one S atom has moved 1.4 Å towards the defect's site, and one N and one S have formed a bond of 1.74 Å.", "At a charge of +1, HSE06 leaves a force of 1.3 eV/Å, net of any in the perfect cell, on an atom, so that state might gain up to some tenths of an eV by relaxing.", "HSE06 often makes so wide a gap too narrow, by a few tenths of an eV or, in the widest, by over 2 eV, so levels may lie further from one edge or both than is given, and one just inside the true gap may be missed."], "on_the_method": {"known_error": "This sort of defect wasn't checked systematically, but donors' levels deeper than 0.1 eV were 0.3 eV from measured ones on average, and anion vacancies' 0.5 eV."}}, "run_times": {"this_property": ["Our DFT code, r²SCAN single point (14 atoms, 45 k-points): 9 s on 4 vCPUs (AMD EPYC).", "Our DFT code, HSE06 single point with band energies (14 atoms, 24 k-points, bands at 8 k-points): 95 s on 16 vCPUs (AMD EPYC).", "Our DFT code, r²SCAN single point with band energies (14 atoms, 75 k-points, bands at 4 k-points): 10 s on 4 vCPUs (AMD EPYC).", "Our DFT code, r²SCAN DFPT Γ-point phonons, permittivity and Born charges with their ground state (14 atoms, 45 k-points, further k-points of its own for the field's response): 19 s on 16 vCPUs (AMD EPYC).", "pydefect, finite-size charge corrections, 11 runs: 1 to 3 s each on 4 vCPUs, summing to 23 s.", "Its runs, timed or not, include those on the perfect crystal, and the semilocal search for the defect's structures."]}}